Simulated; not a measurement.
{"formula": "Ca2La3Sb3O14", "space_group": "R-3m", "property": "Mössbauer parameters", "of": {"nucleus": "121Sb"}, "method": {"name": "r²SCAN", "program": "dft", "known_error": "In our tests its isomer shifts missed 16 measured ones by 0.5 mm/s on average, and its quadrupole couplings missed 83 measured ones of various elements, three of them Sb's, by 10% in the median."}, "notes": ["The parameters are for atoms at rest. Velocities are for the γ ray of 37.13 keV. The coupling is eQVzz, for the ground level's tabulated quadrupole moment Q of −543 mb (Stone, IAEA, INDC(NDS)-0833, 2021).", "The isomer shift is against InSb, from the density at the nucleus by a straight line that is fitted to the measured shifts of 16 sites. In our tests that line put InSb itself at +0.47 mm/s, and not at zero. How well it ranks similar crystals hasn't been tested.", "Spin–orbit coupling is left out, which can move the gradients at and beside Sb. In our tests it moved some heavy elements' by next to nothing, and Bi's in Bi₂Se₃ by over half.", "The remaining notes are on the crystal's structure and ground state.", "The gap in r²SCAN is typically 20 to 30% too narrow, by our tests."], "structure": {"cell": {"a": 7.602, "c": 18.312}, "sites": [["Ca", "3a", 0, 0, 0], ["Ca", "3b", 0, 0, 0.5], ["La", "9d", 0.5, 0, 0.5], ["Sb", "9e", 0.5, 0, 0], ["O", "6c", 0, 0, 0.1214], ["O", "18h", 0.1328, 0.8672, 0.6814], ["O", "18h", 0.1532, 0.8468, 0.4393]], "relaxed_in": "r²SCAN", "starting_structure": "a guess, made by putting other elements into another crystal's structure, and relaxing or resizing it with learned potentials"}, "values": {"sites": {"Sb": {"isomer_shift_mm_per_s": 7.94, "quadrupole_coupling_mm_per_s": 6.54, "Vzz_1e21_V_per_m2": -14.9, "asymmetry": 0.08, "Vzz_axis": "along c (towards a neighbouring O)"}}}, "ground_state": {"method": "r²SCAN", "program": "dft", "energy_above_hull_meV_per_atom": 0, "magnetic_order": "none"}, "notes_on_the_results": {"notes": ["By Löwdin's projections, Sb's valence shell holds 0.99 s and 1.77 p electrons, of which the p orbital along the axis of Vzz holds 0.59 electrons, and the two across it 0.59 each on average. These counts move charge from anions to cations, so they compare only between sites with like neighbours, and to about 0.03 electron. In our tests an imbalance of under 0.2 electron followed the gradient poorly. In a few test crystals an s electron was worth about −19 mm/s of shift, and a p electron +1."]}, "run_times": {"this_property": ["r²SCAN single point with electric field gradients (22 atoms, 5×5×5 k-mesh): 12 s on 4 vCPUs (AMD EPYC).", "r²SCAN single point (22 atoms, 5×5×5 k-mesh): 20 s on 4 vCPUs (AMD EPYC).", "Together these used 2.1 vCPU-minutes."]}}